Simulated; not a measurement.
{"property": "capture of carriers at a defect's level", "host": "wurtzite ZnO", "formula": "ZnO", "space_group": "P6_3mc", "defect": "Al on a site of Zn next to a vacancy of Zn", "symbol": "Al_Zn–v_Zn", "level": "(0/-1)", "series": ["Capture at the levels of Al_Zn–v_Zn in wurtzite ZnO", "Capture at the (0/-1) level of Al_Zn in wurtzite ZnO, alone and with a neighbouring defect", "Capture at the (0/-1) level of v_Zn in wurtzite ZnO, alone and with a neighbouring defect"], "method": "Every value is calculated by DFT, and not measured, in our plane-wave PAW DFT code. Each is under its method's name: the screened hybrid HSE06; DD-r²SCAN, which is r²SCAN with a share of 1/ε∞ = 0.229 of unscreened exact exchange; the middle-range hybrid HISS; or plain r²SCAN, whose gap is too narrow. The cell has 140 sites, on r²SCAN's lattice, with one mean-value k-point and smooth cutoffs centred on 510 eV (HSE06 and HISS) and 540 eV (DD-r²SCAN and r²SCAN). Each charge's start came from a search of many sites, shapes and spins in r²SCAN and HSE06, on an earlier build. HSE06 relaxed those starts. To find two states that a downhill path joins, one charge's structure is then given the other charge and relaxed. Each method relaxed both states at those spins, and followed each along the line through the minima, with closed shells kept unpolarised. Lower electronic states were searched for at both minima's structures, and not at the other points. The points take a looser SCF tolerance than the default, which moved a test's energy by under 0.2 meV. Where the carrier leaves its orbital on the defect, the difference of the two curves is extended as a straight line. Levels have Kumagai and Oba's correction (Phys. Rev. B 89, 195205), and count from that method's own band edges. The ions beyond the cell are added, as a second vibration that a point charge displaces, to the relaxation energies, Huang–Rhys factors, light, barriers and cross-sections. Cross-sections follow Alkauskas, Yan and Van de Walle (Phys. Rev. B 90, 075202), on each method's anharmonic curves. All take HSE06's electron–phonon coupling with the bands within 26 meV of the edge, uncorrected for the cell's charge, and a point charge's Sommerfeld factor at HSE06's harmonic mean mass. That analysis is by our own code. There is no spin–orbit coupling, dispersion term, vibrational entropy or narrowing of the gap by vibrations.", "lab_check": {"result": "This kind missed most of the marks that were set before it was compared with measurements. Only its levels passed. The figures are HSE06's, mostly for Si, Ge and GaN, and no gate oxide or silicon nitride was checked.", "levels": "Passed in HSE06 and DD-r²SCAN, and missed in the other two. 55 of 57 were found, and missed by 0.13 eV on average (10% of the gap), and by up to 0.67. DD-r²SCAN's missed by 0.13, HISS's by 0.18 and r²SCAN's by 0.28. Differences within a host missed by 0.14 eV, which is 90% of their mean size, though those over 0.2 eV had the right sign in 93% of pairs. The only three in oxides (Ga₂O₃ and ZnO) were all about 0.4 eV too shallow (34 to 71% of their depth). HSE06's gaps of GaN and AlN are 8% too narrow, and the other hybrids' 5 to 16% too wide. Oxides' gaps may be further off.", "relaxation_energies": "Missed. 20 were too large by 0.17 eV on average (53% of the measured mean), as an offset and not a factor, and the other hybrids' were larger still. In GaN about 0.07 eV of that comes from how the measured ones are defined. Changes within a host were good to 28%, and those over 0.1 eV had the right sign in 96% of pairs. Ten phonon energies were 37% too low, largely as they leave out the ions beyond the cell.", "light": "Missed. All 16 energies were too low, by 0.45 eV on average (17%; DD-r²SCAN's missed by 12% and HISS's by 11%) and by up to 1.3 in ZnO, though changes over 0.2 eV within a host all had the right sign. Ten widths in GaN were within 11% on average, but their order was unreliable.", "cross_sections": "Missed badly. 30 of 44 got a value. The 16 that release under three times their relaxation energy were off by a median factor of 10, and by up to 10⁵. The other 14 were off by a median factor of about 6,000, and by up to 10¹⁰ or more, nearly all too low, as were all 7 at attractive centres.", "barriers": "Missed. The cross-sections' own had a value for only 11, which missed by 0.02 eV on average, or as much as their size. Of the 16 classical barriers on the curves, 8 were under 0.1 eV, and the rest were 0.12 to 2.3 eV. So a high barrier or a small cross-section here doesn't show that the real capture is slow."}, "known_error": "A random sample, of 69 levels of 25 defects, was repeated in HSE06 in a cell about twice as large, at one k-point. In gaps over 2 eV the levels moved by 0.3% of the gap on average, the relaxation energies by 1.5% of their mean and the barriers by 5% of theirs. In narrower gaps those were 1.3%, 7% and 27%, the last mostly in a few cases. Cross-sections typically moved under twofold, but at worst by over 10⁵ (in Ge). By the later, fuller set of those repeats, about one in nine distances between the minima, and one in seven Huang–Rhys factors, moved by 10% or more. Searching 26 crossings in all coordinates changed their barriers by about 20% of their mean, and lowered 5 by over 0.1 eV. In a small cell, VASP's HSE06 repeated 172 sums of the two relaxation energies to 0.3% of their mean in the wider gaps, and to 0.5% in the narrower. In one more it ended in another electronic state, and was 55% higher. A barrier that rests on an extended curve is rough. Searching 61 defects again, with three times the random moves, found a lower state at 7 of their 183 stable charges (4%).", "definitions": "Q is the mass-weighted distance along the straight line from the higher charge's minimum (x = 0) to the lower's (x = 1). A charge's relaxation energy is its energy at the other's structure above its own minimum. Its phonon energy is from the cell's curvature along Q about that minimum, and its Huang–Rhys factor counts the phonons in its relaxation. A barrier on the curves is the least classical energy at which the two states meet, with the carrier at its band's edge. Tunnelling or a crossing off the line can make a real activation energy far lower, and a repulsive centre's field adds to it. Marcus's is (released − λ)²/4λ, for the mean relaxation energy λ, where the two are within twofold. A capture is inverted if it releases more than the final charge's relaxation energy. Light's energies are vertical ones, between the level and that band's edge. They're given where they lie in the gap and both charges keep the carrier on the defect, and don't show that it glows. A width is at half height, for a Gaussian. It takes one vibration along the line for all those in the cell, and so is narrower than they would give wherever soft and stiff ones both take part. A cross-section is for direct capture by many phonons alone, into one final structure, and is the coefficient over √(3kT/m), with the density-of-states mass. It leaves out capture through excited or hydrogen-like states, other vibrations, Auger capture and light, so a real one can be far larger. The carrier is taken to be in its band, though many oxides trap holes by themselves. A host's atom between the sites, with an empty site beside it, has sometimes just swung aside by about 1 Å, with its bonds whole. A small v is a vacancy.", "notes_with_values_in_HSE06_unless_they_name_another_method": ["Some of these results are doubtful; see the notes after them."], "band_gap_eV": {"HSE06": 2.54, "DD-r²SCAN": 3.35, "HISS": 3.46, "r²SCAN": 1.26}, "level_above_valence_band_eV": {"HSE06": 0.78, "DD-r²SCAN": 1.3, "HISS": 1.31, "r²SCAN": 0.25}, "distance_between_the_minima_u½Å": {"HSE06": 2.55, "DD-r²SCAN": 2.68, "HISS": 2.72, "r²SCAN": 0.86}, "longest_move_of_an_atom_Å": {"HSE06": 0.16, "DD-r²SCAN": 0.17, "HISS": 0.18, "r²SCAN": 0.07}, "part_of_each_relaxation_energy_from_ions_beyond_the_cell_eV": 0.21, "states": [{"charge": 0, "net_spin_μB": 1, "structure_in_HSE06": "One Al lies on a 4-fold site of Zn, with 4 O at 1.73 to 1.81 Å. A 4-fold site of Zn is empty, 3.25 Å from the Al.", "relaxation_energy_eV": {"HSE06": 0.57, "DD-r²SCAN": 0.78, "HISS": 0.93, "r²SCAN": 0.26}, "phonon_energy_meV": {"HSE06": 25, "DD-r²SCAN": 26, "HISS": 28, "r²SCAN": 24}, "Huang_Rhys_factor": {"HSE06": 18.0, "DD-r²SCAN": 25.0, "HISS": 29.0, "r²SCAN": 5.1}}, {"charge": -1, "net_spin_μB": 0, "structure_in_HSE06": "One Al lies on a 4-fold site of Zn, with 4 O at 1.73 to 1.80 Å. A 4-fold site of Zn is empty, 3.26 Å from the Al.", "relaxation_energy_eV": {"HSE06": 0.89, "DD-r²SCAN": 0.99, "HISS": 1.09, "r²SCAN": 0.28}, "phonon_energy_meV": {"HSE06": 31, "DD-r²SCAN": 32, "HISS": 34, "r²SCAN": 28}, "Huang_Rhys_factor": {"HSE06": 25.0, "DD-r²SCAN": 27.0, "HISS": 29.0, "r²SCAN": 5.5}}], "electron_capture": {"reaction": "Al_Zn–v_Zn(0) + e⁻ → Al_Zn–v_Zn(-1)", "centre": "neutral", "energy_released_eV": {"HSE06": 1.76, "DD-r²SCAN": 2.05, "HISS": 2.15, "r²SCAN": 1.01}, "Marcus's_barrier_eV": {"HSE06": 0.36, "DD-r²SCAN": 0.39, "HISS": 0.32, "r²SCAN": 0.51}, "emitted_light_eV": {"HSE06": 0.87, "DD-r²SCAN": 1.06, "HISS": 1.06, "r²SCAN": 0.73}, "its_width_at_0_K_eV": {"HSE06": 0.45, "DD-r²SCAN": 0.46, "HISS": 0.49, "r²SCAN": 0.31}, "absorbed_light_that_frees_the_carrier_eV": {"HSE06": 2.33, "DD-r²SCAN": 2.83, "HISS": 3.08}, "direct_multiphonon_cross_section_at_300_K_cm²": {"HSE06": 2.1e-18, "DD-r²SCAN": 3.2e-19, "HISS": 4.8e-19, "r²SCAN": 3.8e-20}, "its_range_among_the_hybrids_in_decades": 0.8, "in_HSE06": {"coupling_eV_per_u½Å": 0.0053, "coupling_taken_at": "Al_Zn–v_Zn(-1)", "Sommerfeld_factor_at_300_K": 1.0, "coefficient_at_300_K_cm³_per_s": 4.9e-11, "cross_section_cm²": {"150 K": 4.7e-19, "450 K": 5.6e-18}, "its_activation_energy_near_300_K_eV": 0.07}}, "hole_capture": {"reaction": "Al_Zn–v_Zn(-1) + h⁺ → Al_Zn–v_Zn(0)", "centre": "attractive", "energy_released_eV": {"HSE06": 0.78, "DD-r²SCAN": 1.3, "HISS": 1.31, "r²SCAN": 0.25}, "barrier_rests_on_an_extended_curve_in": "HSE06, DD-r²SCAN and HISS", "barrier_on_the_curves_eV": {"HSE06": 0.04, "DD-r²SCAN": "0.1 to 0.2, by where the extension begins", "HISS": 0.05, "r²SCAN": 0.0}, "Marcus's_barrier_eV": {"HSE06": 0.0, "DD-r²SCAN": 0.05, "HISS": 0.02, "r²SCAN": 0.0}, "emitted_light_eV": {"HSE06": 0.21, "DD-r²SCAN": 0.52, "HISS": 0.38}, "absorbed_light_that_frees_the_carrier_eV": {"HSE06": 1.67, "DD-r²SCAN": 2.29, "HISS": 2.4, "r²SCAN": 0.53}, "doubts_on_the_cross_section": "A value over 2.5e-14 cm² passes what s-wave scattering allows at 300 K, so it only shows that the capture is very fast.", "direct_multiphonon_cross_section_at_300_K_cm²": {"HSE06": 4.8e-13, "HISS": 2.8e-13, "r²SCAN": 1.8e-13}, "its_range_among_the_hybrids_in_decades": 0.2, "in_HSE06": {"coupling_eV_per_u½Å": 0.051, "coupling_taken_at": "Al_Zn–v_Zn(0)", "Sommerfeld_factor_at_300_K": 15.0, "coefficient_at_300_K_cm³_per_s": 4.3e-06, "cross_section_cm²": {"150 K": 8.4e-13, "450 K": 3.6e-13}, "its_activation_energy_near_300_K_eV": -0.02}}, "agreement_between_methods": {"the_level_lies": {"in the gap's lower half": "HSE06, DD-r²SCAN, HISS and r²SCAN"}, "the_lower_barrier_on_the_curves_is": {"the hole's": "HSE06, HISS and r²SCAN"}, "the_electron's_capture_is": {"inverted": "HSE06, DD-r²SCAN, HISS and r²SCAN"}, "the_hole's_capture_is": {"inverted": "HSE06, DD-r²SCAN and HISS", "not inverted": "r²SCAN"}, "range_of_λ_among_the_hybrids_as_percent_of_its_mean": 32}, "atoms_in_HSE06": {"orbital_that_takes_the_carrier": "By Löwdin's projections at x = 0.5 and one k-point, which can make like atoms differ, it has 69% on O7 (mostly p), and 4% on the half of the atoms that is furthest from the defect.", "bonds_and_near_distances_that_change_most_Å_from_0_to_-1": ["O5–O6 3.485 → 3.613", "Zn1–O7 2.014 → 1.886", "Zn3–O7 2.005 → 1.879", "Zn2–O7 2.005 → 1.882", "O1–O6 3.570 → 3.671", "Zn2–O9 1.965 → 2.024", "Zn3–O10 1.961 → 2.017", "O8–Zn1 1.961 → 2.015", "O1–O7 3.794 → 3.741"], "shortest_distances_between_a_vacancy's_neighbours_Å": ["O–O 3.48 → 3.61 (3.21 in the perfect crystal)", "O–O 3.55 → 3.56 (3.24 in the perfect crystal)", "O–O 3.54 → 3.59 (3.24 in the perfect crystal)", "O–O 3.57 → 3.67 (3.21 in the perfect crystal)", "O–O 3.60 → 3.64 (3.21 in the perfect crystal)", "O–O 3.79 → 3.74 (3.24 in the perfect crystal)"], "columns": "atom | place at x = 0, in Å from the defect's middle | move to x = 1, in Å | moments at x = 0 and 1, in μB | Bader charges likewise", "nearest_atoms": ["Al1 | 1.62 -0.01 0.00 | 0.01 0.01 0.00 | 0.00 0.00 | 2.55 2.55", "O1 | 0.32 -0.96 -0.63 | 0.02 0.00 0.00 | 0.00 0.00 | -1.48 -1.48", "O2 | 1.63 1.69 -0.56 | 0.01 0.01 0.00 | 0.00 0.00 | -1.47 -1.48", "O3 | 1.63 0.01 1.79 | 0.01 0.00 0.00 | 0.00 0.00 | -1.47 -1.47", "O4 | 3.14 -0.82 -0.55 | 0.00 0.01 -0.01 | 0.00 0.00 | -1.47 -1.47", "O5 | -1.65 1.99 -0.67 | 0.02 0.06 0.00 | 0.01 0.00 | -1.28 -1.29", "O6 | -1.64 0.00 2.19 | 0.02 0.01 0.12 | 0.01 0.00 | -1.29 -1.30", "O7 | -3.48 -1.06 -0.72 | 0.07 0.03 0.04 | 0.83 0.00 | -0.77 -1.29", "Zn1 | -3.22 -0.91 -2.71 | -0.01 -0.01 0.15 | 0.02 0.00 | 1.32 1.30", "Zn2 | -4.93 0.09 0.06 | 0.11 -0.08 -0.05 | 0.02 0.00 | 1.32 1.30", "Zn3 | -3.22 -2.88 0.07 | -0.02 0.12 -0.05 | 0.02 0.00 | 1.32 1.30", "O8 | -3.24 -2.80 -3.24 | 0.00 -0.01 -0.02 | 0.01 0.00 | -1.30 -1.31", "O9 | -6.47 -0.92 -0.62 | -0.04 0.01 0.01 | 0.03 0.00 | -1.30 -1.31", "O10 | -4.85 -3.73 -0.62 | -0.02 -0.05 0.01 | 0.03 0.00 | -1.29 -1.31"]}, "curves_in_HSE06": {"columns": "x | Q in u½Å | the cell's energy in eV above its own minimum, of Al_Zn–v_Zn(0) | of Al_Zn–v_Zn(-1). Brackets mark a point that the curve leaves out, as one charge's electrons are changing their state there or before it, and a dash one that wasn't obtained.", "points": ["-2.38 | -6.09 | 2.586 | (5.972)", "-1.72 | -4.41 | 1.388 | 4.222", "-1.12 | -2.85 | 0.594 | 2.734", "-0.55 | -1.40 | 0.145 | 1.553", "0.00 | 0.00 | 0.000 | 0.683", "0.25 | 0.64 | 0.030 | 0.394", "0.50 | 1.28 | 0.114 | 0.179", "0.75 | 1.92 | 0.234 | 0.046", "1.00 | 2.55 | 0.363 | 0.000", "1.44 | 3.67 | (0.624) | 0.152", "1.86 | 4.76 | – | 0.617", "2.28 | 5.82 | – | 1.419", "2.70 | 6.89 | – | 2.622"]}, "host_crystal": {"primitive_cell_Å": ["3.2354 0.0000 0.0000", "-1.6177 2.8020 0.0000", "0.0000 0.0000 5.2115"], "supercell_matrix": [[2, 4, -1], [1, -3, -1], [-4, -3, -1]], "nearest_image_Å": 12.4, "means_over_directions_in_r²SCAN": {"optical_permittivity": 4.36, "static_permittivity": 9.08, "mean_longitudinal_optical_phonon_meV": 70}, "masses_of_one_band_and_valley_in_HSE06": {"electron": {"density_of_states": 0.25, "harmonic_mean": 0.25}, "hole": {"density_of_states": 1.7, "harmonic_mean": 0.7}}}, "notes_on_the_results": {"notes_with_values_in_HSE06_unless_they_name_another_method": ["In DD-r²SCAN the range of the hole's barrier includes an extension from a point at which two orbitals seem to mix, which tends to be too high.", "In DD-r²SCAN the carrier changes its orbital on the defect between the minima. The curves keep to one orbital, so barriers beyond that change are less sure."]}, "run_times": ["HSE06 relaxation and search for lower electronic states in our DFT code, 3 runs (139 atoms): 17 to 33 s each on one H100.", "HSE06 in our DFT code: both charges' relaxations, the points of both curves, and the searches for lower electronic states (139 atoms): 198 s on one H100.", "HSE06 relaxation of the perfect supercell, and band edges in the primitive cell, in our DFT code (140 atoms): 13 s on one H200.", "HSE06 electron–phonon couplings with the band edges in our DFT code (139 atoms): 117 s on one H100.", "DD-r²SCAN in our DFT code: both charges' relaxations, the points of both curves, and the searches for lower electronic states (139 atoms): 217 s on one H100.", "DD-r²SCAN relaxation of the perfect supercell, and band edges in the primitive cell, in our DFT code (140 atoms): 17 s on one H200.", "HISS in our DFT code: both charges' relaxations, the points of both curves, and the searches for lower electronic states (139 atoms): 278 s on one H100.", "HISS relaxation of the perfect supercell, and band edges in the primitive cell, in our DFT code (140 atoms): 26 s on one H200.", "r²SCAN in our DFT code: both charges' relaxations, the points of both curves, and the searches for lower electronic states (139 atoms): 816 s on 32 vCPUs (AMD EPYC 9755).", "r²SCAN relaxation of the perfect supercell, and band edges in the primitive cell, in our DFT code (140 atoms): 12 s on 32 vCPUs (AMD EPYC)."]}